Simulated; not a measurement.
{"series": "CH3NC(CH3)O* → CH3C(O)NCH2* + H*, on the clean faces of conductors", "what_changes": "the face", "about": "These values are gathered from the members' own records, and the series may have further members that aren't given here. A pair of members is compared in the methods that have both. The methods disagree on it if two put it in opposite orders, each by more than any stated margin, and it's otherwise too close to tell if one is within that margin. Signs are counted likewise. A percentage is null where the mean size is within the margin. Agreement between methods doesn't show that they're right.", "quantities": [{"quantity": "the reaction's energy, in eV", "methods_and_checks": ["Plane-wave PAW DFT. rev-vdW-DF2 made the structures and vibrations, from starts that learned potentials proposed, and r²SCAN+rVV10, optB88-vdW and RPBE are single points on those structures. optB88-vdW is close kin to rev-vdW-DF2, so their agreement shows little, and RPBE has no dispersion, so it binds large fragments too weakly. A star marks what is adsorbed. Each fragment is alone in its cell on a clean face, where a film that grows is crowded and rough. Energies are electronic, with no zero-point energy unless they say so. Against 9 binding energies of H, O and small molecules on Ru, Rh and Ir, derived from measurements, the mean absolute error was 0.33 eV (29% of the mean size) in rev-vdW-DF2, 0.49 (43%) in r²SCAN+rVV10, 0.33 (29%) in optB88-vdW and 0.29 (25%) in RPBE. In rev-vdW-DF2, all of them were too strong. RPBE's error is mostly that of NH₃ and two alkanes, which it binds too weakly or not at all. In rev-vdW-DF2, 7 differences between them of over 0.2 eV (0.61 on average) were 25% off, and 100% had the right sign. So rev-vdW-DF2 missed our pass mark (0.2 eV and 25%, with differences under 50% off and 85% right in sign). Trends between faces are barely tested. No measured case had a halogen, a precursor or a large ligand, or was on Mo or a compound."], "members": [{"member": "Co(0001)", "rev-vdW-DF2": 0.01, "r²SCAN+rVV10": 0.21, "optB88-vdW": 0.09, "RPBE": 0.21}, {"member": "Cu(111)", "rev-vdW-DF2": 0.74, "r²SCAN+rVV10": 0.58, "optB88-vdW": 0.83, "RPBE": 1.02}, {"member": "Ir(111)", "rev-vdW-DF2": -0.08, "r²SCAN+rVV10": -0.17, "optB88-vdW": 0.02, "RPBE": 0.2}, {"member": "Ni(111)", "rev-vdW-DF2": -0.05, "r²SCAN+rVV10": -0.07, "optB88-vdW": 0.06, "RPBE": 0.29}, {"member": "Rh(111)", "rev-vdW-DF2": -0.18, "r²SCAN+rVV10": -0.27, "optB88-vdW": -0.06, "RPBE": 0.13}, {"member": "Ru(0001)", "rev-vdW-DF2": -0.33, "r²SCAN+rVV10": -0.34, "optB88-vdW": -0.24, "RPBE": -0.19}, {"member": "Ru(10-15)", "rev-vdW-DF2": -0.02, "r²SCAN+rVV10": -0.06, "optB88-vdW": 0.04, "RPBE": 0.1}], "agreement": {"margin": 0.05, "all methods but RPBE": {"on_each_member's_sign": {"agree": 3, "disagree": 1, "too_close_to_tell": 3}, "on_each_pair's_order": {"agree": 16, "disagree": 0, "too_close_to_tell": 5}}, "all methods": {"on_each_member's_sign": {"agree": 2, "disagree": 4, "too_close_to_tell": 1}, "on_each_pair's_order": {"agree": 14, "disagree": 2, "too_close_to_tell": 5}}, "r²SCAN+rVV10 against rev-vdW-DF2": {"on_each_member's_sign": {"agree": 4, "disagree": 0, "too_close_to_tell": 3}, "on_each_pair's_order": {"agree": 18, "disagree": 0, "too_close_to_tell": 3}, "mean_difference": -0.03, "mean_absolute_difference_as_percent_of_the_mean_size": 43.3, "mean_absolute_difference_in_changes_between_members_as_percent_of_their_mean_size": 35.9}, "optB88-vdW against rev-vdW-DF2": {"on_each_member's_sign": {"agree": 3, "disagree": 0, "too_close_to_tell": 4}, "on_each_pair's_order": {"agree": 16, "disagree": 0, "too_close_to_tell": 5}, "mean_difference": 0.0929, "mean_absolute_difference_as_percent_of_the_mean_size": 46.1, "mean_absolute_difference_in_changes_between_members_as_percent_of_their_mean_size": 6.8}, "RPBE against rev-vdW-DF2": {"on_each_member's_sign": {"agree": 2, "disagree": 2, "too_close_to_tell": 3}, "on_each_pair's_order": {"agree": 14, "disagree": 2, "too_close_to_tell": 5}, "mean_difference": 0.239, "mean_absolute_difference_as_percent_of_the_mean_size": 118.4, "mean_absolute_difference_in_changes_between_members_as_percent_of_their_mean_size": 29.6}}}, {"quantity": "the barrier, as the rise from the reactants to the highest of them, the top and the products, in eV", "methods_and_checks": ["Plane-wave PAW DFT. rev-vdW-DF2 made the structures and vibrations, from starts that learned potentials proposed, and r²SCAN+rVV10, optB88-vdW and RPBE are single points on those structures. optB88-vdW is close kin to rev-vdW-DF2, so their agreement shows little, and RPBE has no dispersion, so it binds large fragments too weakly. A star marks what is adsorbed. Each fragment is alone in its cell on a clean face, where a film that grows is crowded and rough. Energies are electronic, with no zero-point energy unless they say so. Against 15 barriers of small molecules on Ru, Rh, Ir and NiAl, derived from measurements (three are those of functionals that match molecular beams, one of them RPBE), the mean absolute error was 0.41 eV (46% of the mean size) in rev-vdW-DF2, 0.50 (55%) in r²SCAN+rVV10, 0.35 (39%) in optB88-vdW and 0.16 (18%) in RPBE. On average rev-vdW-DF2 put the 7 from the gas 0.56 eV (77%) too low, the 5 splittings on the surface 0.29 eV (31%) too low and the 3 recombinations 0.28 eV (22%) too high. In rev-vdW-DF2, 29 differences between them of over 0.2 eV (0.87 on average) were 58% off, and 86% had the right sign. So rev-vdW-DF2 missed our pass mark (0.2 eV and 25%, with differences under 50% off and 85% right in sign). RPBE met it. Trends between faces are barely tested. No measured case had a halogen, a precursor or a large ligand, or was on Mo or a silicide."], "members": [{"member": "Co(0001)", "rev-vdW-DF2": 0.68, "r²SCAN+rVV10": 0.85, "optB88-vdW": 0.79, "RPBE": 0.86}, {"member": "Cu(111)", "rev-vdW-DF2": 1.4, "r²SCAN+rVV10": 1.34, "optB88-vdW": 1.49, "RPBE": 1.66}, {"member": "Ir(111)", "rev-vdW-DF2": 0.83, "r²SCAN+rVV10": 0.8, "optB88-vdW": 0.94, "RPBE": 1.03}, {"member": "Ni(111)", "rev-vdW-DF2": 0.67, "r²SCAN+rVV10": 0.65, "optB88-vdW": 0.81, "RPBE": 1.0}, {"member": "Rh(111)", "rev-vdW-DF2": 0.64, "r²SCAN+rVV10": 0.59, "optB88-vdW": 0.77, "RPBE": 0.93}, {"member": "Ru(0001)", "rev-vdW-DF2": 0.51, "r²SCAN+rVV10": 0.54, "optB88-vdW": 0.61, "RPBE": 0.63}, {"member": "Ru(10-15)", "rev-vdW-DF2": 0.76, "r²SCAN+rVV10": 0.77, "optB88-vdW": 0.86, "RPBE": 0.98}], "agreement": {"margin": 0.05, "all methods but RPBE": {"on_each_member's_sign": {"agree": 7, "disagree": 0}, "on_each_pair's_order": {"agree": 13, "disagree": 1, "too_close_to_tell": 7}}, "all methods": {"on_each_member's_sign": {"agree": 7, "disagree": 0}, "on_each_pair's_order": {"agree": 11, "disagree": 3, "too_close_to_tell": 7}}, "r²SCAN+rVV10 against rev-vdW-DF2": {"on_each_member's_sign": {"agree": 7, "disagree": 0}, "on_each_pair's_order": {"agree": 14, "disagree": 1, "too_close_to_tell": 6}, "mean_difference": 0.00714, "mean_absolute_difference_as_percent_of_the_mean_size": 6.7, "mean_absolute_difference_in_changes_between_members_as_percent_of_their_mean_size": 28.3}, "optB88-vdW against rev-vdW-DF2": {"on_each_member's_sign": {"agree": 7, "disagree": 0}, "on_each_pair's_order": {"agree": 17, "disagree": 0, "too_close_to_tell": 4}, "mean_difference": 0.111, "mean_absolute_difference_as_percent_of_the_mean_size": 14.2, "mean_absolute_difference_in_changes_between_members_as_percent_of_their_mean_size": 7.0}, "RPBE against rev-vdW-DF2": {"on_each_member's_sign": {"agree": 7, "disagree": 0}, "on_each_pair's_order": {"agree": 14, "disagree": 0, "too_close_to_tell": 7}, "mean_difference": 0.229, "mean_absolute_difference_as_percent_of_the_mean_size": 29.1, "mean_absolute_difference_in_changes_between_members_as_percent_of_their_mean_size": 29.0}}}]}